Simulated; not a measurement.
{"formula": "Rb3NaCa2F9", "space_group": "P-3m1", "property": "relaxed structure and formation energy", "method": {"name": "r²SCAN", "program": "dft", "known_error": "On oxides and halides in our tests, it missed measured formation enthalpies by 0.07 eV per atom and volumes by 1% on average. Its competing phases and elements may have used any of our builds. Put on one zero, their energies agreed within 0.13 meV per atom in nine of ten, but about one magnetic run in fifty ended in another state."}, "notes": ["A learned potential took the relaxation's first steps, and DFT finished it. No distortion of lower symmetry was looked for, except any that an order of spins or orbitals brings, so the crystal may be unstable against one.", "The hull is built from a list of measured and predicted phases of these elements, in the same method. Most of those were relaxed by a learned potential and then loosely by DFT, which in a few left the potential's cell as it was.", "The states at the Fermi level are averaged over about 0.1 eV.", "A label such as Rb1 counts that element's sites, in the structure's order.", "The formation energy is relative to bcc Rb, bcc Na, fcc Ca and F₂ molecules.", "Our list of phases has no other structure of this formula, so none was compared.", "r²SCAN can give a metal moments that are too large, or that the real one lacks, and can choose the wrong order."], "caution": "Some of these results are doubtful; see the notes after them.", "values": {"formation_energy_eV_per_atom": -3.223, "energy_above_hull_meV_per_atom": 59, "cohesive_energy_eV_per_atom": 4.25, "band_gap_eV": 0.0, "states_at_fermi_level_per_eV_per_atom": 0.84, "unenhanced_sommerfeld_coefficient_mJ_per_K2_per_mol_of_atoms": 1.97, "density_g_per_cm3": 3.36, "volume_Å3_per_atom": 17.5, "magnetic_order": "ferromagnetic", "kind_of_order_is_decided_in_this_method": false, "net_moment_μB_per_formula_unit": 1.0, "dimensions_of_bonding": 3, "is_polar": false, "nearest_neighbours_Å": {"Ca–F": 2.21, "Na–F": 2.23, "Rb–F": 3.06}, "neighbours": {"Rb1": "12 F (6 at 3.13 and 6 at 3.16 Å) [RbF₁₂ cuboctahedron]", "Rb2": "12 F (3 at 3.06, 6 at 3.13 and 3 at 3.24 Å) [RbF₁₂ cuboctahedron]", "Na": "6 F at 2.23 Å [NaF₆ octahedron]", "Ca": "6 F (3 at 2.21 and 3 at 2.22 Å) [CaF₆ octahedron]", "F1": "2 Ca at 2.21 Å (180° apart) and 4 Rb (2 at 3.13 and 2 at 3.24 Å)", "F2": "1 Ca at 2.22 Å, 1 Na at 2.23 Å and 4 Rb (1 at 3.06, 2 at 3.13 and 1 at 3.16 Å)"}, "shortest_distances_of_other_pairs_Å": {"Rb–Ca": 3.79, "Rb–Na": 3.8}, "lowest_mixture_of_other_formulas": [{"formula": "RbCaF3", "space_group": "Pnma", "share_of_atoms": 0.667, "formation_energy_eV_per_atom": -3.722, "structure_is_by_analogy": true}, {"formula": "RbF2", "space_group": "I4/mmm", "share_of_atoms": 0.2, "formation_energy_eV_per_atom": -2.038, "structure_is_from": "Alexandria"}, {"formula": "NaF", "space_group": "Fm-3m", "share_of_atoms": 0.133, "formation_energy_eV_per_atom": -2.951, "structure_is_from": "the Materials Project"}], "energy_above_that_mixture_meV_per_atom": 59}, "structure": {"cell": {"a": 6.251, "c": 7.758}, "sites": [["Rb", "1a", 0, 0, 0], ["Rb", "2d", "1/3", "2/3", 0.3471], ["Na", "1b", 0, 0, 0.5], ["Ca", "2d", "1/3", "2/3", 0.8359], ["F", "3e", 0.5, 0, 0], ["F", "6i", 0.1681, 0.8319, 0.6666]], "relaxed_in": "r²SCAN", "before_relaxation": {"source": "a calculated one from the Alexandria database", "space_group": "P-3m1", "cell": {"a": 6.363, "c": 7.895}, "sites": [["Rb", "1a", 0, 0, 0], ["Rb", "2d", "1/3", "2/3", 0.349], ["Na", "1b", 0, 0, 0.5], ["Ca", "2d", "1/3", "2/3", 0.8381], ["F", "3e", 0.5, 0, 0], ["F", "6i", 0.1693, 0.8307, 0.6681]]}}, "notes_on_the_results": {"notes": ["Through its 6 F, Na shares corners with 6 Ca. Through its 6 F, Ca shares corners with 3 Na and 3 Ca (Ca–F–Ca 180°). That count leaves out Rb.", "The magnetic order is undecided, since the lowest states are too close to rank with confidence.", "Its Fermi level lies less than 0.1 eV below a gap of about 7.5 eV, with 1 hole between them for every 15 atoms. The crystal's carriers and moments are those of holes in its anions' p bands. A functional without exact exchange spreads such holes too far, and so can a hybrid on the same symmetric structure. A real crystal would probably trap them, on single anions or in bonds between two, and not be a magnetic metal."]}, "run_times": {"relaxation_and_ground_state": ["The learned potential PET-MAD, first guess at the structure, which DFT may not use (15 atoms): 9 s on 4 vCPUs (Intel Xeon).", "r²SCAN single point, 5 runs (15 atoms): from 6 s (100 k-points, light settings) to 20 s (36 k-points, spin-polarised) on 4 vCPUs, summing to 61 s.", "r²SCAN single point, 14 runs (spin-polarised): from 6 s (30 atoms, 50 k-points, light settings) to 98 s (15 atoms, 486 k-points) on 16 vCPUs, summing to 5.8 min.", "r²SCAN relaxation (15 atoms, 144 k-points, spin-polarised, 4 steps): 10 s on 16 vCPUs (Intel Xeon).", "r²SCAN single point with band energies, 2 runs (15 atoms, 486 k-points, spin-polarised): 21 s (bands at 18 k-points) and 55 s (bands at 117 k-points) on 16 vCPUs (Intel Xeon).", "Together these used 2.0 vCPU-hours."]}}